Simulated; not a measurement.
{"material": "amorphous Hf₀.₉Sr₀.₁O₁.₉ on 4H-SiC", "family": "amorphous insulators on GaN and silicon carbide", "design": {"channel": "4H-SiC", "host": "Hf", "guest": "Sr", "share": 0.1, "nitrogen": 0}, "what": "one periodic stack of amorphous Hf₀.₉Sr₀.₁O₁.₉ and 4H-SiC(0001), with two interfaces", "formula": "Hf29Sr3C120H24O73Si120", "method": "Quenched from the melt with the learned potential PET-MAD, and partly relaxed in r²SCAN with the channel's inner planes held. The barriers use this stack's line-up, HSE06 edges for the channel, and dielectric-dependent PBE0 edges for the vibrating glass. The channel is two mirrored halves, whose backs are capped with hydrogen and face each other across a gap.", "check_against_measurements": {"summary": "Barriers for holes were compared with 18 photoemission values from three groups, mostly of simple oxides on GaN. A change of insulator within one group's values was 0.63 eV off, against 1.03 eV for predicting no change, but among the metal oxides alone it was hardly better than predicting no change. Barriers for electrons failed the same check (1.6 eV off, no better than no change), and oxynitrides, the interface's own dipole and the other properties are unchecked.", "properties": {"barrier for holes": {"bar": "missed, with an error in a change of 0.63 eV, where 0.5 was allowed and predicting no change gives 1.03", "least_change_taken_as_resolved": "0.65 eV"}}, "failed": {"barrier for electrons": "an error in a change of 1.63 eV, against a bar of 0.50 and 1.60 for predicting no change"}}, "known_limit": "Against 12 measured cases on GaN and SiC, ten of this method's conduction edges were within about 0.8 eV, as often high as low. MgO's was about 3 eV too low, and that of an oxide of Al and Ti 1.5 eV too high. So a change in the barrier for electrons between insulators was no better than predicting none.", "caveats": ["By our own rule, a cell is partly crystallised if its cations' strongest Bragg peak is over half a perfect crystal's. Glassy ones have 0.15 to 0.4 of it, and some lie between.", "The hybrid's gaps of these glasses can miss those of real films by about 2 eV either way. Silica's is 9.9 eV against a measured 8.9 (Afanas'ev and Stesmans, 2000), and MgO's barriers on GaN are 2.3 eV for holes and 0.1 for electrons, against a measured 1.2 and 2.8 (Supardan and colleagues, 2019)."], "against_photoemission": "This very pair wasn't compared. In the check's HfO₂ on 4H-SiC, the insulator's conduction edge over the channel's valence edge is 0.23 eV above one group's measured value, and the barrier for holes is 0.57 eV above one group's measured value. This design may miss by another amount.", "quench_ps": 13.8, "partly_crystallised": false, "strongest_bragg_peak_of_the_cations": 0.404, "barriers_ev": {"electrons": 0.848, "holes": 2.146}, "r2scan_gap_at_one_k_point_ev": 2.779, "largest_force_left_ev_angstrom": 0.603, "structure_from_learned_potential": {"lattice_angstrom": [[9.228, 5.328, 0.0], [-9.228, 5.328, 0.0], [0.0, 0.0, 44.175]], "sites_fractional": [["Si", 0.998, 0.505, 0.622], ["Si", 0.1641, 0.8328, 0.6215], ["Si", 0.9922, 0.9946, 0.6179], ["Si", 0.1591, 0.3239, 0.6233], ["Si", 0.3287, 0.6665, 0.6203], ["Si", 0.3255, 0.1642, 0.619], ["Si", 0.4925, 0.5039, 0.6223], ["Si", 0.6638, 0.8375, 0.62], ["Si", 0.4987, 0.0029, 0.6196], ["Si", 0.6599, 0.3343, 0.619], ["Si", 0.8276, 0.6648, 0.6204], ["Si", 0.8249, 0.1664, 0.6214], ["C", 0.1634, 0.6676, 0.6063], ["C", 0.33, 0.9992, 0.6063], ["C", 0.16, 0.163, 0.6056], ["C", 0.3246, 0.4957, 0.6073], ["C", 0.4969, 0.8346, 0.6062], ["C", 0.4928, 0.3354, 0.6066], ["C", 0.6622, 0.6679, 0.607], ["C", 0.829, 0.0022, 0.6056], ["C", 0.6628, 0.1689, 0.6053], ["C", 0.8296, 0.5, 0.6066], ["C", 0.9958, 0.8288, 0.606], ["C", 0.9963, 0.3338, 0.6087], ["Si", 0.1659, 0.6667, 0.5636], ["Si", 0.3326, 0.9995, 0.5634], ["Si", 0.1657, 0.1667, 0.5631], ["Si", 0.3313, 0.4985, 0.5641], ["Si", 0.4995, 0.8335, 0.5634], ["Si", 0.4985, 0.3341, 0.5635], ["Si", 0.6657, 0.6667, 0.5637], ["Si", 0.8324, 0.0006, 0.5631], ["Si", 0.6663, 0.1671, 0.5631], ["Si", 0.8331, 0.5002, 0.5635], ["Si", 0.9994, 0.8319, 0.5633], ["Si", 0.9998, 0.3337, 0.5646], ["C", 0.1667, 0.5, 0.5492], ["C", 0.3333, 0.8333, 0.5492], ["C", 0.1667, 1.0, 0.5492], ["C", 0.3333, 0.3333, 0.5492], ["C", 0.5, 0.6667, 0.5492], ["C", 0.5, 0.1667, 0.5492], ["C", 0.6667, 0.5, 0.5492], ["C", 0.8333, 0.8333, 0.5492], ["C", 0.6667, 1.0, 0.5492], ["C", 0.8333, 0.3333, 0.5492], ["C", 0.0, 0.6667, 0.5492], ["C", 0.0, 0.1667, 0.5492], ["Si", 0.1667, 0.5, 0.5064], ["Si", 0.3333, 0.8333, 0.5064], ["Si", 0.1667, 1.0, 0.5064], ["Si", 0.3333, 0.3333, 0.5064], ["Si", 0.5, 0.6667, 0.5064], ["Si", 0.5, 0.1667, 0.5064], ["Si", 0.6667, 0.5, 0.5064], ["Si", 0.8333, 0.8333, 0.5064], ["Si", 0.6667, 1.0, 0.5064], ["Si", 0.8333, 0.3333, 0.5064], ["Si", 0.0, 0.6667, 0.5064], ["Si", 0.0, 0.1667, 0.5064], ["C", 0.1667, 0.6667, 0.4921], ["C", 0.3333, 0.0, 0.4921], ["C", 0.1667, 0.1667, 0.4921], ["C", 0.3333, 0.5, 0.4921], ["C", 0.5, 0.8333, 0.4921], ["C", 0.5, 0.3333, 0.4921], ["C", 0.6667, 0.6667, 0.4921], ["C", 0.8333, 0.0, 0.4921], ["C", 0.6667, 0.1667, 0.4921], ["C", 0.8333, 0.5, 0.4921], ["C", 0.0, 0.8333, 0.4921], ["C", 0.0, 0.3333, 0.4921], ["Si", 0.1667, 0.6667, 0.4494], ["Si", 0.3333, 0.0, 0.4494], ["Si", 0.1667, 0.1667, 0.4494], ["Si", 0.3333, 0.5, 0.4494], ["Si", 0.5, 0.8333, 0.4494], ["Si", 0.5, 0.3333, 0.4494], ["Si", 0.6667, 0.6667, 0.4494], ["Si", 0.8333, 0.0, 0.4494], ["Si", 0.6667, 0.1667, 0.4494], ["Si", 0.8333, 0.5, 0.4494], ["Si", 0.0, 0.8333, 0.4494], ["Si", 0.0, 0.3333, 0.4494], ["C", 1.0, 0.5, 0.4352], ["C", 0.1667, 0.8333, 0.4352], ["C", 0.0, 0.0, 0.4352], ["C", 0.1667, 0.3333, 0.4352], ["C", 0.3333, 0.6667, 0.4352], ["C", 0.3333, 0.1667, 0.4352], ["C", 0.5, 0.5, 0.4352], ["C", 0.6667, 0.8333, 0.4352], ["C", 0.5, 1.0, 0.4352], ["C", 0.6667, 0.3333, 0.4352], ["C", 0.8333, 0.6667, 0.4352], ["C", 0.8333, 0.1667, 0.4352], ["Si", 1.0, 0.5, 0.3924], ["Si", 0.1667, 0.8333, 0.3924], ["Si", 0.0, 0.0, 0.3924], ["Si", 0.1667, 0.3333, 0.3924], ["Si", 0.3333, 0.6667, 0.3924], ["Si", 0.3333, 0.1667, 0.3924], ["Si", 0.5, 0.5, 0.3924], ["Si", 0.6667, 0.8333, 0.3924], ["Si", 0.5, 1.0, 0.3924], ["Si", 0.6667, 0.3333, 0.3924], ["Si", 0.8333, 0.6667, 0.3924], ["Si", 0.8333, 0.1667, 0.3924], ["C", 0.1667, 0.6667, 0.3781], ["C", 0.3333, 0.0, 0.3781], ["C", 0.1667, 0.1667, 0.3781], ["C", 0.3333, 0.5, 0.3781], ["C", 0.5, 0.8333, 0.3781], ["C", 0.5, 0.3333, 0.3781], ["C", 0.6667, 0.6667, 0.3781], ["C", 0.8333, 0.0, 0.3781], ["C", 0.6667, 0.1667, 0.3781], ["C", 0.8333, 0.5, 0.3781], ["C", 0.0, 0.8333, 0.3781], ["C", 0.0, 0.3333, 0.3781], ["H", 0.1667, 0.6667, 0.3539], ["H", 0.3333, 0.0, 0.3539], ["H", 0.1667, 0.1667, 0.3539], ["H", 0.3333, 0.5, 0.3539], ["H", 0.5, 0.8333, 0.3539], ["H", 0.5, 0.3333, 0.3539], ["H", 0.6667, 0.6667, 0.3539], ["H", 0.8333, 0.0, 0.3539], ["H", 0.6667, 0.1667, 0.3539], ["H", 0.8333, 0.5, 0.3539], ["H", 0.0, 0.8333, 0.3539], ["H", 0.0, 0.3333, 0.3539], ["Si", 0.0058, 0.5049, 0.0005], ["Si", 0.1709, 0.8355, 0.9995], ["Si", 0.0013, 0.0012, 0.0004], ["Si", 0.1704, 0.3349, 0.9993], ["Si", 0.3374, 0.6694, 0.9999], ["Si", 0.3353, 0.1657, 0.0009], ["Si", 0.5032, 0.5013, 0.9982], ["Si", 0.6695, 0.8368, 0.9994], ["Si", 0.5074, 0.0051, 0.0007], ["Si", 0.6687, 0.3359, 0.9999], ["Si", 0.8343, 0.6698, 0.9991], ["Si", 0.8415, 0.1758, 0.9969], ["C", 0.1715, 0.671, 0.0143], ["C", 0.3371, 0.0012, 0.0146], ["C", 0.1686, 0.1677, 0.0139], ["C", 0.3365, 0.5007, 0.0134], ["C", 0.5037, 0.8361, 0.014], ["C", 0.5007, 0.3346, 0.0137], ["C", 0.6675, 0.6681, 0.0136], ["C", 0.8361, 0.0052, 0.0131], ["C", 0.6739, 0.1716, 0.0135], ["C", 0.8359, 0.5037, 0.0137], ["C", 0.0024, 0.8345, 0.0134], ["C", 0.0055, 0.3366, 0.0138], ["Si", 0.1676, 0.6676, 0.0569], ["Si", 0.3339, 0.0, 0.0572], ["Si", 0.1668, 0.167, 0.057], ["Si", 0.3339, 0.4999, 0.0566], ["Si", 0.5006, 0.8337, 0.0568], ["Si", 0.5001, 0.3338, 0.0568], ["Si", 0.6665, 0.6666, 0.0566], ["Si", 0.8336, 0.0014, 0.0564], ["Si", 0.6686, 0.1677, 0.0566], ["Si", 0.8336, 0.5008, 0.0567], ["Si", 0.0002, 0.8331, 0.0567], ["Si", 0.0008, 0.3334, 0.0566], ["C", 0.1667, 0.5, 0.0711], ["C", 0.3333, 0.8333, 0.0711], ["C", 0.1667, 1.0, 0.0711], ["C", 0.3333, 0.3333, 0.0711], ["C", 0.5, 0.6667, 0.0711], ["C", 0.5, 0.1667, 0.0711], ["C", 0.6667, 0.5, 0.0711], ["C", 0.8333, 0.8333, 0.0711], ["C", 0.6667, 1.0, 0.0711], ["C", 0.8333, 0.3333, 0.0711], ["C", 0.0, 0.6667, 0.0711], ["C", 0.0, 0.1667, 0.0711], ["Si", 0.1667, 0.5, 0.114], ["Si", 0.3333, 0.8333, 0.114], ["Si", 0.1667, 1.0, 0.114], ["Si", 0.3333, 0.3333, 0.114], ["Si", 0.5, 0.6667, 0.114], ["Si", 0.5, 0.1667, 0.114], ["Si", 0.6667, 0.5, 0.114], ["Si", 0.8333, 0.8333, 0.114], ["Si", 0.6667, 1.0, 0.114], ["Si", 0.8333, 0.3333, 0.114], ["Si", 0.0, 0.6667, 0.114], ["Si", 0.0, 0.1667, 0.114], ["C", 0.1667, 0.6667, 0.1283], ["C", 0.3333, 0.0, 0.1283], ["C", 0.1667, 0.1667, 0.1283], ["C", 0.3333, 0.5, 0.1283], ["C", 0.5, 0.8333, 0.1283], ["C", 0.5, 0.3333, 0.1283], ["C", 0.6667, 0.6667, 0.1283], ["C", 0.8333, 0.0, 0.1283], ["C", 0.6667, 0.1667, 0.1283], ["C", 0.8333, 0.5, 0.1283], ["C", 0.0, 0.8333, 0.1283], ["C", 0.0, 0.3333, 0.1283], ["Si", 0.1667, 0.6667, 0.171], ["Si", 0.3333, 0.0, 0.171], ["Si", 0.1667, 0.1667, 0.171], ["Si", 0.3333, 0.5, 0.171], ["Si", 0.5, 0.8333, 0.171], ["Si", 0.5, 0.3333, 0.171], ["Si", 0.6667, 0.6667, 0.171], ["Si", 0.8333, 0.0, 0.171], ["Si", 0.6667, 0.1667, 0.171], ["Si", 0.8333, 0.5, 0.171], ["Si", 0.0, 0.8333, 0.171], ["Si", 0.0, 0.3333, 0.171], ["C", 1.0, 0.5, 0.1851], ["C", 0.1667, 0.8333, 0.1851], ["C", 0.0, 0.0, 0.1851], ["C", 0.1667, 0.3333, 0.1851], ["C", 0.3333, 0.6667, 0.1851], ["C", 0.3333, 0.1667, 0.1851], ["C", 0.5, 0.5, 0.1851], ["C", 0.6667, 0.8333, 0.1851], ["C", 0.5, 1.0, 0.1851], ["C", 0.6667, 0.3333, 0.1851], ["C", 0.8333, 0.6667, 0.1851], ["C", 0.8333, 0.1667, 0.1851], ["Si", 1.0, 0.5, 0.228], ["Si", 0.1667, 0.8333, 0.228], ["Si", 0.0, 0.0, 0.228], ["Si", 0.1667, 0.3333, 0.228], ["Si", 0.3333, 0.6667, 0.228], ["Si", 0.3333, 0.1667, 0.228], ["Si", 0.5, 0.5, 0.228], ["Si", 0.6667, 0.8333, 0.228], ["Si", 0.5, 1.0, 0.228], ["Si", 0.6667, 0.3333, 0.228], ["Si", 0.8333, 0.6667, 0.228], ["Si", 0.8333, 0.1667, 0.228], ["C", 0.1667, 0.6667, 0.2423], ["C", 0.3333, 0.0, 0.2423], ["C", 0.1667, 0.1667, 0.2423], ["C", 0.3333, 0.5, 0.2423], ["C", 0.5, 0.8333, 0.2423], ["C", 0.5, 0.3333, 0.2423], ["C", 0.6667, 0.6667, 0.2423], ["C", 0.8333, 0.0, 0.2423], ["C", 0.6667, 0.1667, 0.2423], ["C", 0.8333, 0.5, 0.2423], ["C", 0.0, 0.8333, 0.2423], ["C", 0.0, 0.3333, 0.2423], ["H", 0.1667, 0.6667, 0.2665], ["H", 0.3333, 0.0, 0.2665], ["H", 0.1667, 0.1667, 0.2665], ["H", 0.3333, 0.5, 0.2665], ["H", 0.5, 0.8333, 0.2665], ["H", 0.5, 0.3333, 0.2665], ["H", 0.6667, 0.6667, 0.2665], ["H", 0.8333, 0.0, 0.2665], ["H", 0.6667, 0.1667, 0.2665], ["H", 0.8333, 0.5, 0.2665], ["H", 0.0, 0.8333, 0.2665], ["H", 0.0, 0.3333, 0.2665], ["O", 0.3781, 0.8707, 0.9048], ["Hf", 0.8129, 0.8201, 0.6876], ["O", 0.0096, 0.1318, 0.788], ["O", 0.1838, 0.8462, 0.9621], ["O", 0.5062, 0.3527, 0.7039], ["O", 0.5464, 0.4506, 0.8373], ["O", 0.9137, 0.5713, 0.7148], ["Hf", 0.9556, 0.7475, 0.7598], ["O", 0.5124, 0.0206, 0.657], ["O", 0.1197, 0.2008, 0.7249], ["O", 0.8161, 0.6598, 0.6585], ["O", 0.3278, 0.3401, 0.7851], ["O", 0.2055, 0.5872, 0.7078], ["O", 0.5329, 0.0816, 0.7779], ["Hf", 0.6547, 0.0045, 0.6902], ["O", 0.0507, 0.4674, 0.8318], ["O", 0.78, 0.5924, 0.7854], ["Hf", 0.3508, 0.9802, 0.9378], ["Hf", 0.1941, 0.1411, 0.8065], ["O", 0.3319, 0.6716, 0.6568], ["O", 0.1797, 0.3289, 0.9609], ["O", 0.5786, 0.4266, 0.8941], ["Hf", 0.8255, 0.8639, 0.9323], ["O", 0.9816, 0.9741, 0.6546], ["O", 0.7269, 0.7792, 0.8413], ["Hf", 0.9112, 0.0782, 0.8739], ["O", 0.2472, 0.34, 0.848], ["O", 0.8597, 0.0292, 0.7011], ["O", 0.7087, 0.6472, 0.7131], ["O", 0.5042, 0.5004, 0.9602], ["O", 0.9986, 0.5234, 0.659], ["O", 0.2862, 0.3347, 0.9072], ["O", 0.6638, 0.9318, 0.7962], ["O", 0.0238, 0.0308, 0.8421], ["Sr", 0.2396, 0.9007, 0.8611], ["Hf", 0.1064, 0.6925, 0.6941], ["O", 0.3878, 0.798, 0.7617], ["O", 0.0021, 0.8907, 0.7083], ["O", 0.7889, 0.6955, 0.9059], ["O", 0.5054, 0.975, 0.8498], ["Hf", 0.1722, 0.4643, 0.865], ["O", 0.6997, 0.0467, 0.7391], ["O", 0.302, 0.0952, 0.9048], ["O", 0.819, 0.879, 0.7603], ["Hf", 0.856, 0.9291, 0.8099], ["Hf", 0.4766, 0.1675, 0.6852], ["O", 0.5617, 0.3419, 0.7598], ["Hf", 0.7075, 0.4945, 0.9322], ["Hf", 0.9059, 0.5077, 0.8132], ["O", 0.0212, 0.8853, 0.7944], ["Hf", 0.1803, 0.1589, 0.9336], ["O", 0.5237, 0.6308, 0.7772], ["O", 0.6983, 0.2728, 0.7079], ["O", 0.8027, 0.1576, 0.6581], ["O", 0.4883, 0.5237, 0.6592], ["Hf", 0.9203, 0.1031, 0.7467], ["O", 0.3446, 0.6646, 0.9632], ["O", 0.1525, 0.8037, 0.7352], ["Hf", 0.3561, 0.2863, 0.7404], ["O", 0.33, 0.1382, 0.8393], ["O", 0.4727, 0.0087, 0.7125], ["O", 0.171, 0.5122, 0.9113], ["O", 0.6619, 0.3451, 0.9634], ["Sr", 0.2099, 0.5316, 0.7662], ["O", 0.8393, 0.4405, 0.913], ["O", 0.2958, 0.1008, 0.7128], ["O", 0.9838, 0.2765, 0.8883], ["O", 0.3119, 0.1504, 0.6566], ["O", 0.3536, 0.4658, 0.7269], ["O", 0.7303, 0.933, 0.8973], ["Hf", 0.3878, 0.298, 0.8703], ["O", 0.7535, 0.3017, 0.8016], ["O", 0.3241, 0.1484, 0.963], ["O", 0.5111, 0.0153, 0.9637], ["O", 0.8152, 0.0917, 0.8363], ["O", 0.1487, 0.2899, 0.6603], ["Hf", 0.7012, 0.2418, 0.7539], ["O", 0.1652, 0.8316, 0.6586], ["Hf", 0.3527, 0.5301, 0.9335], ["Sr", 0.9856, 0.3405, 0.6931], ["O", 0.6446, 0.3366, 0.656], ["O", 0.8769, 0.6078, 0.8479], ["O", 0.014, 0.5096, 0.9642], ["O", 0.0027, 0.0017, 0.9627], ["O", 0.6806, 0.8424, 0.9624], ["Hf", 0.5833, 0.8175, 0.7577], ["O", 0.4895, 0.6462, 0.9015], ["O", 0.917, 0.2936, 0.75], ["O", 0.6721, 0.8541, 0.6575], ["O", 0.8246, 0.6767, 0.9615], ["Hf", 0.5613, 0.4811, 0.7918], ["O", 0.0344, 0.6269, 0.7804], ["O", 0.0082, 0.0226, 0.9078], ["O", 0.5587, 0.7924, 0.7093], ["Hf", 0.1271, 0.0925, 0.6877], ["Hf", 0.9639, 0.3748, 0.9301], ["Hf", 0.347, 0.9588, 0.7498], ["O", 0.3236, 0.6733, 0.8574], ["Hf", 0.7105, 0.6123, 0.8643], ["O", 0.8623, 0.201, 0.9598], ["Hf", 0.4017, 0.5982, 0.6916], ["Hf", 0.7208, 0.486, 0.693], ["O", 0.2743, 0.0859, 0.7705], ["Hf", 0.6395, 0.0821, 0.8175], ["Hf", 0.4986, 0.818, 0.8803]]}, "structure_after_r2scan": {"lattice_angstrom": [[9.228, 5.328, 0.0], [-9.228, 5.328, 0.0], [0.0, 0.0, 44.175]], "sites_fractional": [["Si", 0.001, 0.5026, 0.6215], ["Si", 0.1674, 0.833, 0.621], ["Si", 0.9964, 0.9937, 0.6189], ["Si", 0.1631, 0.3232, 0.6233], ["Si", 0.3309, 0.6674, 0.6216], ["Si", 0.3309, 0.1643, 0.6195], ["Si", 0.4964, 0.5037, 0.6224], ["Si", 0.6686, 0.8368, 0.6209], ["Si", 0.503, 0.0023, 0.6204], ["Si", 0.6644, 0.3336, 0.619], ["Si", 0.8308, 0.6646, 0.6209], ["Si", 0.8296, 0.1658, 0.6214], ["C", 0.1665, 0.667, 0.6064], ["C", 0.3345, 0.9995, 0.6065], ["C", 0.1641, 0.1621, 0.6061], ["C", 0.3279, 0.497, 0.6081], ["C", 0.5, 0.8334, 0.6073], ["C", 0.4969, 0.3355, 0.6069], ["C", 0.6655, 0.6676, 0.6073], ["C", 0.833, 0.0012, 0.6061], ["C", 0.6662, 0.1678, 0.6056], ["C", 0.833, 0.5, 0.6067], ["C", 0.9984, 0.8287, 0.6061], ["C", 0.9997, 0.3327, 0.6086], ["Si", 0.1666, 0.6665, 0.5637], ["Si", 0.3336, 0.9996, 0.5635], ["Si", 0.1662, 0.1662, 0.5634], ["Si", 0.3317, 0.499, 0.5644], ["Si", 0.5, 0.8332, 0.5638], ["Si", 0.499, 0.334, 0.5637], ["Si", 0.6663, 0.6668, 0.5639], ["Si", 0.8331, 0.0003, 0.5634], ["Si", 0.6667, 0.1667, 0.5632], ["Si", 0.8337, 0.5003, 0.5635], ["Si", 0.9996, 0.8318, 0.5634], ["Si", 0.0003, 0.3333, 0.5644], ["C", 0.1667, 0.5, 0.5492], ["C", 0.3333, 0.8333, 0.5492], ["C", 0.1667, 1.0, 0.5492], ["C", 0.3333, 0.3333, 0.5492], ["C", 0.5, 0.6667, 0.5492], ["C", 0.5, 0.1667, 0.5492], ["C", 0.6667, 0.5, 0.5492], ["C", 0.8333, 0.8333, 0.5492], ["C", 0.6667, 1.0, 0.5492], ["C", 0.8333, 0.3333, 0.5492], ["C", 0.0, 0.6667, 0.5492], ["C", 0.0, 0.1667, 0.5492], ["Si", 0.1667, 0.5, 0.5064], ["Si", 0.3333, 0.8333, 0.5064], ["Si", 0.1667, 1.0, 0.5064], ["Si", 0.3333, 0.3333, 0.5064], ["Si", 0.5, 0.6667, 0.5064], ["Si", 0.5, 0.1667, 0.5064], ["Si", 0.6667, 0.5, 0.5064], ["Si", 0.8333, 0.8333, 0.5064], ["Si", 0.6667, 1.0, 0.5064], ["Si", 0.8333, 0.3333, 0.5064], ["Si", 0.0, 0.6667, 0.5064], ["Si", 0.0, 0.1667, 0.5064], ["C", 0.1667, 0.6667, 0.4921], ["C", 0.3333, 0.0, 0.4921], ["C", 0.1667, 0.1667, 0.4921], ["C", 0.3333, 0.5, 0.4921], ["C", 0.5, 0.8333, 0.4921], ["C", 0.5, 0.3333, 0.4921], ["C", 0.6667, 0.6667, 0.4921], ["C", 0.8333, 0.0, 0.4921], ["C", 0.6667, 0.1667, 0.4921], ["C", 0.8333, 0.5, 0.4921], ["C", 0.0, 0.8333, 0.4921], ["C", 0.0, 0.3333, 0.4921], ["Si", 0.1667, 0.6667, 0.4494], ["Si", 0.3333, 0.0, 0.4494], ["Si", 0.1667, 0.1667, 0.4494], ["Si", 0.3333, 0.5, 0.4494], ["Si", 0.5, 0.8333, 0.4494], ["Si", 0.5, 0.3333, 0.4494], ["Si", 0.6667, 0.6667, 0.4494], ["Si", 0.8333, 0.0, 0.4494], ["Si", 0.6667, 0.1667, 0.4494], ["Si", 0.8333, 0.5, 0.4494], ["Si", 0.0, 0.8333, 0.4494], ["Si", 0.0, 0.3333, 0.4494], ["C", 1.0, 0.5, 0.4352], ["C", 0.1667, 0.8333, 0.4352], ["C", 0.0, 0.0, 0.4352], ["C", 0.1667, 0.3333, 0.4352], ["C", 0.3333, 0.6667, 0.4352], ["C", 0.3333, 0.1667, 0.4352], ["C", 0.5, 0.5, 0.4352], ["C", 0.6667, 0.8333, 0.4352], ["C", 0.5, 1.0, 0.4352], ["C", 0.6667, 0.3333, 0.4352], ["C", 0.8333, 0.6667, 0.4352], ["C", 0.8333, 0.1667, 0.4352], ["Si", 1.0, 0.5, 0.3924], ["Si", 0.1667, 0.8333, 0.3924], ["Si", 0.0, 0.0, 0.3924], ["Si", 0.1667, 0.3333, 0.3924], ["Si", 0.3333, 0.6667, 0.3924], ["Si", 0.3333, 0.1667, 0.3924], ["Si", 0.5, 0.5, 0.3924], ["Si", 0.6667, 0.8333, 0.3924], ["Si", 0.5, 1.0, 0.3924], ["Si", 0.6667, 0.3333, 0.3924], ["Si", 0.8333, 0.6667, 0.3924], ["Si", 0.8333, 0.1667, 0.3924], ["C", 0.1667, 0.6667, 0.3781], ["C", 0.3333, 0.0, 0.3781], ["C", 0.1667, 0.1667, 0.3781], ["C", 0.3333, 0.5, 0.3781], ["C", 0.5, 0.8333, 0.3781], ["C", 0.5, 0.3333, 0.3781], ["C", 0.6667, 0.6667, 0.3781], ["C", 0.8333, 0.0, 0.3781], ["C", 0.6667, 0.1667, 0.3781], ["C", 0.8333, 0.5, 0.3781], ["C", 0.0, 0.8333, 0.3781], ["C", 0.0, 0.3333, 0.3781], ["H", 0.1667, 0.6667, 0.3539], ["H", 0.3333, 0.0, 0.3539], ["H", 0.1667, 0.1667, 0.3539], ["H", 0.3333, 0.5, 0.3539], ["H", 0.5, 0.8333, 0.3539], ["H", 0.5, 0.3333, 0.3539], ["H", 0.6667, 0.6667, 0.3539], ["H", 0.8333, 0.0, 0.3539], ["H", 0.6667, 0.1667, 0.3539], ["H", 0.8333, 0.5, 0.3539], ["H", 0.0, 0.8333, 0.3539], ["H", 0.0, 0.3333, 0.3539], ["Si", 0.9995, 0.501, 0.9993], ["Si", 0.1684, 0.8338, 0.9991], ["Si", 0.9991, 0.0013, 0.9997], ["Si", 0.167, 0.3341, 0.999], ["Si", 0.334, 0.6671, 0.9994], ["Si", 0.3306, 0.1646, 0.9994], ["Si", 0.4999, 0.4998, 0.9994], ["Si", 0.6688, 0.834, 0.9991], ["Si", 0.504, 0.0034, 0.0005], ["Si", 0.6656, 0.3343, 0.9995], ["Si", 0.8325, 0.6666, 0.9997], ["Si", 0.8371, 0.1708, 0.998], ["C", 0.1669, 0.6674, 0.0134], ["C", 0.3342, 0.0007, 0.014], ["C", 0.1661, 0.1675, 0.0133], ["C", 0.333, 0.4995, 0.0137], ["C", 0.5017, 0.8344, 0.0133], ["C", 0.4976, 0.3316, 0.0134], ["C", 0.6665, 0.6665, 0.0139], ["C", 0.8339, 0.0024, 0.0134], ["C", 0.6703, 0.1697, 0.0135], ["C", 0.8332, 0.501, 0.0138], ["C", 0.0008, 0.8344, 0.013], ["C", 0.0025, 0.3356, 0.0135], ["Si", 0.1666, 0.6667, 0.0565], ["Si", 0.3333, 0.0001, 0.0568], ["Si", 0.1665, 0.167, 0.0566], ["Si", 0.3328, 0.4995, 0.0566], ["Si", 0.5004, 0.8334, 0.0565], ["Si", 0.4993, 0.3327, 0.0565], ["Si", 0.6664, 0.6664, 0.0566], ["Si", 0.8332, 0.0006, 0.0564], ["Si", 0.6678, 0.1674, 0.0565], ["Si", 0.8332, 0.5001, 0.0567], ["Si", 0.0, 0.8333, 0.0565], ["Si", 0.0006, 0.3336, 0.0565], ["C", 0.1667, 0.5, 0.0711], ["C", 0.3333, 0.8333, 0.0711], ["C", 0.1667, 1.0, 0.0711], ["C", 0.3333, 0.3333, 0.0711], ["C", 0.5, 0.6667, 0.0711], ["C", 0.5, 0.1667, 0.0711], ["C", 0.6667, 0.5, 0.0711], ["C", 0.8333, 0.8333, 0.0711], ["C", 0.6667, 1.0, 0.0711], ["C", 0.8333, 0.3333, 0.0711], ["C", 0.0, 0.6667, 0.0711], ["C", 0.0, 0.1667, 0.0711], ["Si", 0.1667, 0.5, 0.114], ["Si", 0.3333, 0.8333, 0.114], ["Si", 0.1667, 1.0, 0.114], ["Si", 0.3333, 0.3333, 0.114], ["Si", 0.5, 0.6667, 0.114], ["Si", 0.5, 0.1667, 0.114], ["Si", 0.6667, 0.5, 0.114], ["Si", 0.8333, 0.8333, 0.114], ["Si", 0.6667, 1.0, 0.114], ["Si", 0.8333, 0.3333, 0.114], ["Si", 0.0, 0.6667, 0.114], ["Si", 0.0, 0.1667, 0.114], ["C", 0.1667, 0.6667, 0.1283], ["C", 0.3333, 0.0, 0.1283], ["C", 0.1667, 0.1667, 0.1283], ["C", 0.3333, 0.5, 0.1283], ["C", 0.5, 0.8333, 0.1283], ["C", 0.5, 0.3333, 0.1283], ["C", 0.6667, 0.6667, 0.1283], ["C", 0.8333, 0.0, 0.1283], ["C", 0.6667, 0.1667, 0.1283], ["C", 0.8333, 0.5, 0.1283], ["C", 0.0, 0.8333, 0.1283], ["C", 0.0, 0.3333, 0.1283], ["Si", 0.1667, 0.6667, 0.171], ["Si", 0.3333, 0.0, 0.171], ["Si", 0.1667, 0.1667, 0.171], ["Si", 0.3333, 0.5, 0.171], ["Si", 0.5, 0.8333, 0.171], ["Si", 0.5, 0.3333, 0.171], ["Si", 0.6667, 0.6667, 0.171], ["Si", 0.8333, 0.0, 0.171], ["Si", 0.6667, 0.1667, 0.171], ["Si", 0.8333, 0.5, 0.171], ["Si", 0.0, 0.8333, 0.171], ["Si", 0.0, 0.3333, 0.171], ["C", 1.0, 0.5, 0.1851], ["C", 0.1667, 0.8333, 0.1851], ["C", 0.0, 0.0, 0.1851], ["C", 0.1667, 0.3333, 0.1851], ["C", 0.3333, 0.6667, 0.1851], ["C", 0.3333, 0.1667, 0.1851], ["C", 0.5, 0.5, 0.1851], ["C", 0.6667, 0.8333, 0.1851], ["C", 0.5, 1.0, 0.1851], ["C", 0.6667, 0.3333, 0.1851], ["C", 0.8333, 0.6667, 0.1851], ["C", 0.8333, 0.1667, 0.1851], ["Si", 1.0, 0.5, 0.228], ["Si", 0.1667, 0.8333, 0.228], ["Si", 0.0, 0.0, 0.228], ["Si", 0.1667, 0.3333, 0.228], ["Si", 0.3333, 0.6667, 0.228], ["Si", 0.3333, 0.1667, 0.228], ["Si", 0.5, 0.5, 0.228], ["Si", 0.6667, 0.8333, 0.228], ["Si", 0.5, 1.0, 0.228], ["Si", 0.6667, 0.3333, 0.228], ["Si", 0.8333, 0.6667, 0.228], ["Si", 0.8333, 0.1667, 0.228], ["C", 0.1667, 0.6667, 0.2423], ["C", 0.3333, 0.0, 0.2423], ["C", 0.1667, 0.1667, 0.2423], ["C", 0.3333, 0.5, 0.2423], ["C", 0.5, 0.8333, 0.2423], ["C", 0.5, 0.3333, 0.2423], ["C", 0.6667, 0.6667, 0.2423], ["C", 0.8333, 0.0, 0.2423], ["C", 0.6667, 0.1667, 0.2423], ["C", 0.8333, 0.5, 0.2423], ["C", 0.0, 0.8333, 0.2423], ["C", 0.0, 0.3333, 0.2423], ["H", 0.1667, 0.6667, 0.2665], ["H", 0.3333, 0.0, 0.2665], ["H", 0.1667, 0.1667, 0.2665], ["H", 0.3333, 0.5, 0.2665], ["H", 0.5, 0.8333, 0.2665], ["H", 0.5, 0.3333, 0.2665], ["H", 0.6667, 0.6667, 0.2665], ["H", 0.8333, 0.0, 0.2665], ["H", 0.6667, 0.1667, 0.2665], ["H", 0.8333, 0.5, 0.2665], ["H", 0.0, 0.8333, 0.2665], ["H", 0.0, 0.3333, 0.2665], ["O", 0.3869, 0.8765, 0.9049], ["Hf", 0.8275, 0.8198, 0.6903], ["O", 0.0462, 0.1168, 0.7874], ["O", 0.1822, 0.8439, 0.9617], ["O", 0.5414, 0.3594, 0.7049], ["O", 0.5822, 0.4721, 0.8373], ["O", 0.9566, 0.5718, 0.7124], ["Hf", 0.9695, 0.7234, 0.7502], ["O", 0.5207, 0.018, 0.6582], ["O", 0.1434, 0.2109, 0.7249], ["O", 0.8205, 0.6592, 0.6592], ["O", 0.361, 0.3641, 0.7844], ["O", 0.2303, 0.5731, 0.7096], ["O", 0.5644, 0.0729, 0.7794], ["Hf", 0.6763, 0.0093, 0.6908], ["O", 0.0929, 0.4819, 0.8291], ["O", 0.8089, 0.6072, 0.7863], ["Hf", 0.3474, 0.9828, 0.9379], ["Hf", 0.2431, 0.1793, 0.8103], ["O", 0.3281, 0.6755, 0.6591], ["O", 0.1686, 0.3301, 0.9599], ["O", 0.6173, 0.4204, 0.8936], ["Hf", 0.8335, 0.8415, 0.934], ["O", 0.9906, 0.9722, 0.6558], ["O", 0.8015, 0.8091, 0.8445], ["Hf", 0.9251, 0.0348, 0.8725], ["O", 0.2783, 0.3388, 0.8467], ["O", 0.8842, 0.0376, 0.701], ["O", 0.7681, 0.6479, 0.7179], ["O", 0.4933, 0.4977, 0.9624], ["O", 0.0036, 0.5169, 0.6589], ["O", 0.3157, 0.343, 0.9076], ["O", 0.7323, 0.9576, 0.7986], ["O", 0.0668, 0.0261, 0.8387], ["Sr", 0.268, 0.9151, 0.8596], ["Hf", 0.1501, 0.6895, 0.6904], ["O", 0.4063, 0.8001, 0.7635], ["O", 0.021, 0.8967, 0.7096], ["O", 0.8163, 0.6788, 0.9061], ["O", 0.5367, 0.9721, 0.8503], ["Hf", 0.2141, 0.4781, 0.8629], ["O", 0.7244, 0.0475, 0.7388], ["O", 0.3167, 0.1048, 0.9023], ["O", 0.8422, 0.8794, 0.7577], ["Hf", 0.9144, 0.9035, 0.8043], ["Hf", 0.4928, 0.17, 0.6856], ["O", 0.5907, 0.346, 0.7612], ["Hf", 0.7607, 0.4833, 0.93], ["Hf", 0.9384, 0.5114, 0.8104], ["O", 0.0556, 0.8554, 0.7861], ["Hf", 0.1643, 0.1538, 0.9286], ["O", 0.5627, 0.6545, 0.7803], ["O", 0.7303, 0.2768, 0.7081], ["O", 0.8128, 0.1574, 0.6583], ["O", 0.4933, 0.5239, 0.6594], ["Hf", 0.947, 0.1034, 0.7476], ["O", 0.3354, 0.6592, 0.9627], ["O", 0.1877, 0.8076, 0.7299], ["Hf", 0.389, 0.2937, 0.7412], ["O", 0.3766, 0.1559, 0.8397], ["O", 0.4983, 0.0214, 0.7152], ["O", 0.1761, 0.4968, 0.9072], ["O", 0.6636, 0.3444, 0.9626], ["Sr", 0.239, 0.5323, 0.7672], ["O", 0.8575, 0.3959, 0.9087], ["O", 0.3161, 0.1094, 0.7135], ["O", 0.0227, 0.2088, 0.9017], ["O", 0.3256, 0.1537, 0.6573], ["O", 0.3979, 0.478, 0.7276], ["O", 0.7428, 0.9132, 0.898], ["Hf", 0.4207, 0.2999, 0.8743], ["O", 0.7826, 0.3067, 0.8019], ["O", 0.3106, 0.1454, 0.9614], ["O", 0.5055, 0.0147, 0.9634], ["O", 0.8538, 0.1383, 0.847], ["O", 0.1558, 0.2887, 0.6602], ["Hf", 0.7218, 0.2378, 0.7554], ["O", 0.1728, 0.8328, 0.658], ["Hf", 0.362, 0.5286, 0.9347], ["Sr", 0.0002, 0.337, 0.6946], ["O", 0.6565, 0.3349, 0.656], ["O", 0.9151, 0.6109, 0.8466], ["O", 0.9909, 0.4952, 0.9622], ["O", 0.9995, 0.0033, 0.9617], ["O", 0.6857, 0.8342, 0.9623], ["Hf", 0.6124, 0.8411, 0.7619], ["O", 0.5014, 0.6491, 0.9038], ["O", 0.9376, 0.2875, 0.7523], ["O", 0.68, 0.8511, 0.6587], ["O", 0.8308, 0.6695, 0.9618], ["Hf", 0.5933, 0.4962, 0.7922], ["O", 0.0398, 0.5964, 0.7725], ["O", 0.0212, 0.9685, 0.9062], ["O", 0.596, 0.7928, 0.7117], ["Hf", 0.1425, 0.0969, 0.688], ["Hf", 0.9842, 0.3481, 0.9317], ["Hf", 0.3646, 0.9617, 0.7518], ["O", 0.3634, 0.6764, 0.8565], ["Hf", 0.7523, 0.6182, 0.8635], ["O", 0.8568, 0.188, 0.9612], ["Hf", 0.4248, 0.6036, 0.6931], ["Hf", 0.7572, 0.483, 0.6923], ["O", 0.3142, 0.1048, 0.7732], ["Hf", 0.687, 0.092, 0.8214], ["Hf", 0.5199, 0.8266, 0.8841]]}, "definitions": "The barrier for holes is the channel's valence edge less the insulator's, and that for electrons is the insulator's conduction edge less the channel's. By our own rule, the glass's valence edge passes over one filled level for every 20 anions, which in oxides usually puts it 0.2 to 0.7 eV under the highest, and with nitrogen can put it further. Its conduction edge passes over up to as many empty levels that are spread over fewer than ten atoms.", "run_times": ["r²SCAN and HSE06 on the channel's crystal (8 atoms): 8 s on 16 vCPUs (Intel Xeon).", "melt, quench and vibrations of the glass with PET-MAD, 6 runs (99 atoms): 795 to 2,281 s each on 4 vCPUs (AMD EPYC, Intel Xeon).", "r²SCAN relaxation of the glass in the DFT code, 6 runs (99 atoms): 167 to 501 s each on 16 vCPUs (AMD EPYC, Intel Xeon).", "levels of the glass in the DFT code, once with HSE06 and twice with dielectric-dependent PBE0, 6 runs (99 atoms): 521 to 1,054 s each on 16 vCPUs (AMD EPYC).", "melt and quench of the insulator on the channel with PET-MAD, 10 runs (273 atoms): 629 to 1,533 s each on 16 vCPUs (AMD EPYC, Intel Xeon).", "r²SCAN relaxation of the stack in the DFT code, 10 runs (369 atoms): 225 to 773 s each on 16 vCPUs (AMD EPYC)."]}